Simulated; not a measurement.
{"formula": "VO2", "space_group": "Pnma", "property": "magnetic ground state among collinear orders", "method": {"name": "r²SCAN", "program": "dft", "known_error": "On oxides and halides that come out as metals without a U in our tests, it told rightly whether a magnet has a net moment or is an antiferromagnet in 25 of 44, and gave moments to 32 of 38 that have no magnetic order. Its competing phases and elements may have used one too. Put on one zero, their energies agreed within 0.13 meV per atom in nine of ten, but about one magnetic run in fifty ended in another state."}, "notes": ["The moments are spins alone, and a site's is that within a sphere whose radius is about 0.4 of its atom's shortest bond.", "A label such as O1 counts that element's sites, in the structure's order.", "The polarisation is averaged over about 0.1 eV.", "A real form can lie above another if it is made at high pressure or temperature. DFT can also misrank two forms, as r²SCAN puts rutile above anatase, and hcp Co above bcc.", "Without a U, r²SCAN can turn an insulating oxide or halide with moments into a metal.", "r²SCAN can give a metal moments that are too large, or that the real one lacks, and can choose the wrong order."], "caution": "Some of these results are doubtful; see the notes after them.", "values": {"magnetic_order": "ferromagnetic", "kind_of_order_is_decided_in_this_method": true, "net_moment_μB_per_formula_unit": 1.0, "magnetisation_T": 0.37, "site_moments_μB": {"V": 0.85, "O1": -0.09, "O2": -0.04}, "spin_polarisation_at_fermi_level_percent": 100, "whole_band_gap_of_the_insulating_spin_eV": 3.07, "list_of_orders": [{"order": "parallel spins", "energy_meV_per_magnetic_atom": 0}, {"order": "spins opposed in none of the V–V pairs at 2.84 Å, all at 3.05 Å, none at 3.49 Å and all at 6.95 Å", "energy_meV_per_magnetic_atom": 14.6}, {"order": "spins opposed in none of the V–V pairs at 2.84 Å, none at 3.05 Å, half at 3.49 Å and all at 6.95 Å", "energy_meV_per_magnetic_atom": 55}, {"order": "spins opposed in none of the V–V pairs at 2.84 Å, all at 3.05 Å, half at 3.49 Å and all at 6.95 Å", "energy_meV_per_magnetic_atom": 63}, {"order": "spins opposed in all of the V–V pairs at 2.84 Å, half at 3.05 Å, half at 3.49 Å and half at 6.95 Å (0.7 μB on V)", "energy_meV_per_magnetic_atom": 131}]}, "structure": {"cell": {"a": 9.291, "b": 2.835, "c": 4.804}, "sites": [["V", "4c", 0.1371, 0.25, 0.0932], ["O", "4c", 0.2675, 0.25, 0.3803], ["O", "4c", 0.4778, 0.25, 0.713]], "relaxed_in": "r²SCAN", "starting_structure": "a measured one from the Crystallography Open Database"}, "ground_state": {"method": "r²SCAN", "program": "dft", "energy_above_hull_meV_per_atom": 68}, "notes_on_the_results": {"notes": ["By their coarse meshes of k-points, the list's energies can be several meV off.", "Its volume ends 6% smaller than in the measured structure from which it began, which is beyond the usual error.", "The crystal lies 68 meV per atom above another structure of this formula, a measured one (COD 1530870) in space group C2/m.", "This is the lowest state found from 14 collinear starts. The list's distances and energies, per V, are from rougher runs with fewer k-points, on the structure relaxed from parallel spins. With the two compared states relaxed and with the full k-points, the best other state lies 13.7 meV per V higher. The list leaves out further states, from +64 up.", "It is a half-metal, with its gap in the minority spin."]}}